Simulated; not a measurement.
{"formula": "LaMgCu4Al2", "space_group": "R-3m", "property": "orbital make-up of the electronic states", "method": {"name": "r²SCAN, with Löwdin's projections of the states", "program": "our DFT code", "known_error": "In our tests on 61 crystals, our DFT code and VASP agreed within 0.05 eV on a centre and 1 point on a share nine times in ten, but another choice of orbitals often changes a share by 10 to 60% of itself, and typically moves a centre by 0.1 eV, or by 0.3 for an early metal's d and 0.7 for a metal's p."}, "notes": ["Our DFT code projects the states on free atoms' orbitals, made orthogonal by Löwdin's method, and our own script averages over energy, so counts and shares are approximate.", "A shell's centre is the mean energy of the middle 80% of its filled states, over all its element's atoms, and its marks are the means around their 10% and 90% points. Its count includes its share of the bonds, so a formally empty shell has one too.", "Energies are from the Fermi level, and states are counted down to −12 eV, or −17 for La 5d and Al 3p. A shell may have gaps between its marks, so its centre is a mean and needn't be a level. Weight in a distant band can pull a mark far out, and the centre too.", "Densities of states are of both spins, and are converged to about 5%, except beside narrow peaks and in dips. Those at the Fermi level are averaged over about 0.1 eV, so beside a steep edge they take in its tail.", "The rest of the states lies in shells that aren't named, such as most elements' outer s, or in no orbital, as between the atoms. Most metals' empty p shells aren't projected on, so their neighbours' counts and shares take in part of that weight.", "The d shell of La is wide enough to take in part of the neighbours' states, so its weight in the filled states and at the Fermi level can be too high.", "The f shell of La is empty in the free atom, so its count is mixed in from other states, and its weight in the filled states and at the Fermi level depends much on the projection."], "structure": {"cell": {"a": 4.199, "c": 27.075}, "sites": [["La", "3a", 0, 0, 0], ["Mg", "3b", 0, 0, 0.5], ["Cu", "6c", 0, 0, 0.1177], ["Cu", "6c", 0, 0, 0.4073], ["Al", "6c", 0, 0, 0.2379]], "relaxed_in": "r²SCAN", "starting_structure": "a calculated one from the Alexandria database"}, "values": {"filled_shells": {"La 5d": {"electrons_per_atom": 2.3, "centre_eV": -1.79, "lower_mark_eV": -5.3, "upper_mark_eV": -0.2}, "La 4f": {"electrons_per_atom": 0.1, "centre_eV": -1.63, "lower_mark_eV": -4.2, "upper_mark_eV": -0.1}, "Cu 3d": {"electrons_per_atom": 9.7, "centre_eV": -3.39, "lower_mark_eV": -4.3, "upper_mark_eV": -2.6}, "Al 3p": {"electrons_per_atom": 2.9, "centre_eV": -2.83, "lower_mark_eV": -6.0, "upper_mark_eV": -0.4}}, "states_at_the_fermi_level_per_eV_per_atom": 0.67, "mean_states_per_eV_per_atom_in_ranges_from_the_fermi_level": {"−1.5 to 0 eV": 0.47, "−0.3 to 0 eV": 0.57, "0 to 0.3 eV": 0.53, "0 to 1.5 eV": 0.36}, "shares_at_the_fermi_level_percent": {"Al 3p": 37, "La 5d": 29, "Cu 3d": 11, "La 4f": 2, "the rest": 22}, "states_at_the_fermi_level_per_eV_per_atom_of_its_element": {"La 5d": 1.55, "La 4f": 0.11, "Cu 3d": 0.14, "Al 3p": 0.98}}, "ground_state": {"method": "r²SCAN", "program": "our DFT code", "energy_above_hull_meV_per_atom": 96, "magnetic_order": "none"}, "notes_on_the_results": {"notes": ["Within 1.5 eV of the Fermi level the density of states, per eV and atom and averaged over about 0.1 eV, is highest (0.67) at the Fermi level. It stays above half of that from −1.88 to +0.47 eV, which reaches beyond those 1.5 eV. Within 1.5 eV of the Fermi level it is lowest (0.20) at the upper end of that range."]}, "run_times": {"this_property": ["Our DFT code, r²SCAN single point with density of states (8 atoms, 10×10×10 k-mesh, 18×18×18 k-mesh for the density of states): 28 s on 16 vCPUs (AMD EPYC)."]}}